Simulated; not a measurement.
{"formula": "MoRh6Pd", "space_group": "P4/mmm", "property": "plasma frequency and Fermi velocity", "method": {"name": "r²SCAN", "program": "The DFT code and BoltzTraP2 26.3.1", "known_error": "In our tests on 28 metals, its plasma frequencies missed the measured ones by 13% in the median and were mostly too high, most of all in the magnets Fe and FeSn, at 1.7 and 2.6 times the measured."}, "notes": ["BoltzTraP2 interpolated the bands from 1105 irreducible k-points. The sums over the Fermi surface are at 300 K, without spin–orbit coupling. The plasma frequency is Drude's, unscreened. All electrons are taken to have one mean free path λ, which isn't calculated. Correlations that make electrons heavier are left out."], "values": {"plasma_frequency_eV": 5.81, "rms_fermi_velocity_1e5_m_per_s": 4.41, "resistivity_times_mean_free_path_1e-16_ohm_m2": 6.93, "lowest_plasma_frequency_eV": 5.06, "highest_plasma_frequency_eV": 6.15, "resistivity_times_mean_free_path_along_best_axis_1e-16_ohm_m2": 6.27, "resistivity_times_mean_free_path_along_worst_axis_1e-16_ohm_m2": 8.77}, "structure": {"cell": {"a": 3.834, "c": 7.638}, "sites": [["Mo", "1a", 0, 0, 0], ["Rh", "1c", 0.5, 0.5, 0], ["Rh", "1d", 0.5, 0.5, 0.5], ["Rh", "4i", 0, 0.5, 0.2424], ["Pd", "1b", 0, 0, 0.5]], "relaxed_in": "r²SCAN", "starting_structure": "a calculated one from the Alexandria database"}, "ground_state": {"method": "r²SCAN", "program": "dft", "energy_above_hull_meV_per_atom": 33, "magnetic_order": "none"}, "notes_on_the_results": {"notes": ["The plasma frequency is 6.15 eV in the ab plane and 5.06 along c, with a root mean square of 5.81. On their own k-mesh, these sums have 0.93 states per eV and atom at the Fermi level.", "The resistivity times λ is 6.27 × 10⁻¹⁶ Ω m² in the ab plane and 8.77 along c, with a harmonic mean of 6.93."]}, "run_times": {"this_property": ["r²SCAN single point with band energies, 2 runs (8 atoms, 384 k-points): 14 s (bands at 75 k-points) and 16 s (bands at 175 k-points) on 4 vCPUs (AMD EPYC).", "r²SCAN single point with band energies, 6 runs (8 atoms, 384 k-points): from 9 s (bands at 440 k-points) to 14 s (bands at 320 k-points) on 16 vCPUs (AMD EPYC), summing to 68 s.", "BoltzTraP2, band interpolation and Boltzmann transport, 4 runs (8 atoms, 11 bands): from 7 s (75 irreducible k-points) to 11 s (1,105 irreducible k-points) on 4 vCPUs (AMD EPYC), summing to 33 s.", "Together these used 22 vCPU-minutes."]}}